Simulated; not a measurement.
{"material": "amorphous B₄₈C₁₈H₁₈Si₁₆ at 1.914 g/cm³", "family": "covalent amorphous films", "design": {"base": "B", "second": "H", "second_percent": 18, "third": "Si", "third_percent": 16, "fourth": "C", "fourth_percent": 18, "packing": 81}, "nominal_atomic_percent": {"B": 48.0, "C": 18.0, "H": 18.0, "Si": 16.0}, "method": "Learned potentials (NEPs) cooled 6 melts of about 113 atoms (starting temperature 2700 to 3200 K) at 5.9 to 26 K/ps, at the design's density. Of several coolings of each, the amorphous one of lowest energy was annealed by the learned potential PET-MAD. The amorphous ones were 6 from NEP89. r²SCAN+rVV10 then relaxed each glass's atoms at 0 K. Springs hindered gas molecules from forming while it was hot, and where there is Si they also hinder any O from bonding to C or H. The density is an input. So fast a quench leaves far more dangling bonds than a real film has, and the composition may really crystallise or unmix. VASP then calculated the cells in r²SCAN+rVV10 at one k-point, without spin. A cell counts as relaxed if no force is over 0.15 eV/Å. A learned potential proposes how the ions follow a strain or a field, and directions in which it slides are pinned. That can leave one cell's modulus a fifth too high. The moduli are Voigt's averages, an upper bound. Neighbours are counted within 0.4 Å of the sum of their covalent radii but not across four-membered rings, and their means are over the atoms other than hydrogen. The mean bond length averages each kind of bond's median, and leaves out bonds to hydrogen. The formation energy is from the elements' crystals and molecules, whose runs had their own cutoff and k-meshes, with no correction. The electrons' responses are plain r²SCAN's. The spectrum is of independent electrons on a finer mesh, with the empty bands raised by HSE06's shift. The index is at 633 nm, from ε∞ in a finite field, with that spectrum's dispersion. A defect's absorption can pull a cell's index below √ε∞.", "check_against_measurements": {"summary": "Against measurements on deposited films, at their measured densities, this method's mean error, and its root-mean-square error in a change, were: Young's modulus 15% high and 31% (9 cases, and 4 with no value); index 31% high and 76% (10 cases, and 7 with no value); dielectric constant κ 4% low and 23% (13 cases, and 1 with no value). Over amorphous materials of all sorts, they were 1% high and 2% for 50 bond lengths, and 1% high and 13% for 53 coordination numbers. The index did no better than predicting no change. No formation energy or thermal conductivity was compared.", "properties": {"Young's modulus": {"bar": "missed, with an error in a change of 31%, against a bar of 22% and 143% for predicting no change", "least_change_taken_as_resolved": "37%"}, "dielectric constant κ": {"bar": "missed, with an error in a change of 23%, against a bar of 15% and 40% for predicting no change", "least_change_taken_as_resolved": "27%"}, "mean bond length": {"bar": "missed, with an error in a change of 2.7% among films, against a bar of 2% and 22% for predicting no change", "least_change_taken_as_resolved": "4%"}, "mean coordination number": {"bar": "missed, with an error in a change of 13% (15% among films), against a bar of 10% and 69% for predicting no change", "least_change_taken_as_resolved": "17%"}}, "failed": {"refractive index": "an error in a change of 76%, against a bar of 3.5% and 18% for predicting no change"}}, "density_g_per_cm3": {"mean": 1.914, "standard_error": 0.0, "cells": 6}, "youngs_modulus_gpa": {"mean": 123.44, "standard_error": 2.857, "cells": 5}, "refractive_index": {"mean": 2.933, "standard_error": 0.057, "cells": 2}, "static_dielectric_constant": {"mean": 10.913, "standard_error": 0.797, "cells": 2}, "mean_coordination": {"mean": 4.555, "standard_error": 0.042, "cells": 6}, "mean_bond_length_angstrom": {"mean": 1.82, "standard_error": 0.003, "cells": 6}, "formation_energy_ev_per_atom": {"mean": 0.23, "standard_error": 0.007, "cells": 6}, "pressure_gpa": {"mean": -2.494, "standard_error": 0.519, "cells": 6}, "reuss_lower_bound_on_youngs_modulus_gpa": 114.908, "neighbours": {"B": {"B": {"number": 3.319, "median_distance_angstrom": 1.787}, "C": {"number": 0.874, "median_distance_angstrom": 1.59}, "H": {"number": 0.199, "median_distance_angstrom": 1.197}, "Si": {"number": 0.574, "median_distance_angstrom": 2.046}}, "C": {"B": {"number": 2.336, "median_distance_angstrom": 1.59}, "C": {"number": 0.279, "median_distance_angstrom": 1.456}, "H": {"number": 0.41, "median_distance_angstrom": 1.099}, "Si": {"number": 0.885, "median_distance_angstrom": 1.914}}, "H": {"B": {"number": 0.533, "median_distance_angstrom": 1.197}, "C": {"number": 0.41, "median_distance_angstrom": 1.099}, "Si": {"number": 0.098, "median_distance_angstrom": 1.498}}, "Si": {"B": {"number": 1.716, "median_distance_angstrom": 2.046}, "C": {"number": 0.991, "median_distance_angstrom": 1.914}, "H": {"number": 0.11, "median_distance_angstrom": 1.498}, "Si": {"number": 1.229, "median_distance_angstrom": 2.38}}}, "notes_on_the_results": {"remarks": ["Cell 2 gave no response to a field. Its ε∞ was very uneven or far too large, as a level in the gap can make it, and is left out.", "Cell 3 gave no response to a field. Its gap in r²SCAN is under 0.25 eV, which is too narrow for a finite field.", "Cell 6 gave no elastic constants. The learned potential, which proposes the ions' moves, kept sliding into other minima.", "HSE06's highest filled and lowest empty levels at Γ, which may be a defect's, lie 0.85, 0.48, 0.56, 1.07 eV apart in the cells. It puts the six levels on each side of the gap 0.49 eV further apart, on average, than r²SCAN does.", "The cells' own indices are 3.002, 2.888.", "These cells' mean spectrum absorbs at the index's wavelength (α is about 200,000 cm⁻¹), so that figure is the real part."]}, "run_times": ["melt and quenches on learned NEPs in LAMMPS, and an anneal on PET-MAD-S 1.6, 6 runs (112 to 116 atoms): 5,929 to 6,456 s each on 4 vCPUs (AMD EPYC).", "r²SCAN+rVV10 relaxation in VASP, 6 runs (112 to 116 atoms): 610 to 1,330 s each on 16 vCPUs (AMD EPYC, Intel Xeon).", "r²SCAN response to a field in VASP, 3 runs (112 to 115 atoms): 837 to 1,378 s each on 16 vCPUs (AMD EPYC, Intel Xeon).", "r²SCAN+rVV10 force constants in VASP, 3 runs (112 to 115 atoms): 604 to 968 s each on 16 vCPUs (AMD EPYC).", "r²SCAN+rVV10 elastic constants in VASP, 5 runs (112 to 116 atoms): 807 to 1,616 s each on 16 vCPUs (AMD EPYC, Intel Xeon).", "HSE06 levels in VASP, 4 runs (112 to 115 atoms): 61 to 101 s each on 16 vCPUs (AMD EPYC, Intel Xeon).", "r²SCAN optical spectrum in VASP, 4 runs (112 to 115 atoms): 247 to 548 s each on 16 vCPUs (AMD EPYC, Intel Xeon).", "r²SCAN response to a field in VASP, with no result: 61 s on 16 vCPUs (AMD EPYC).", "r²SCAN+rVV10 elastic constants in VASP, with no result: 292 s on 16 vCPUs (Intel Xeon)."]}